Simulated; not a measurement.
{"formula": "Cs4MnCl6", "space_group": "Cc", "property": "magnetic ground state among collinear orders", "method": {"name": "r²SCAN+U+rVV10 (U = 1.7 eV on Mn)", "program": "dft", "known_error": "On oxides and halides with a U in our tests, it told rightly whether a magnet has a net moment or is an antiferromagnet in 158 of 184, missed measured ordered moments by 0.3 μB on average, and gave an order to 10 of 11 that really have none. Its competing phases and elements may have used any of our builds. Put on one zero, their energies agreed within 0.13 meV per atom in nine of ten, but about one magnetic run in fifty ended in another state."}, "notes": ["The moments are spins alone, and a site's is that within a sphere whose radius is about 0.4 of its atom's shortest bond.", "A label such as Cl2 counts that element's sites, in the structure's order.", "In our tests on five chlorides and bromides, the gap in r²SCAN with a U was up to 1.5 eV too narrow."], "caution": "Some of these results are doubtful; see the notes after them.", "values": {"magnetic_order": "antiferromagnetic", "kind_of_order_is_decided_in_this_method": false, "net_moment_μB_per_formula_unit": 0.0, "site_moments_μB": {"Mn": [4.28, -4.28], "Cl2": [0.04, -0.04], "Cl4": [0.04, -0.04], "Cl5": [0.04, -0.04], "Cl6": [0.04, -0.04]}, "list_of_orders": [{"order": "spins opposed in none of the Mn–Mn pairs at 6.89 Å, all at 7.08 Å and none at 9.52 Å", "energy_meV_per_magnetic_atom": -0.3}, {"order": "the ground state's order (spins opposed in none of the Mn–Mn pairs at 6.89 Å, all at 7.08 Å and all at 9.52 Å)", "energy_meV_per_magnetic_atom": -0.3}, {"order": "spins opposed in all of the Mn–Mn pairs at 6.89 Å, all at 7.08 Å and half at 9.52 Å", "energy_meV_per_magnetic_atom": -0.2}, {"order": "spins opposed in none of the Mn–Mn pairs at 6.89 Å, half at 7.08 Å and half at 9.52 Å", "energy_meV_per_magnetic_atom": -0.2}, {"order": "parallel spins", "energy_meV_per_magnetic_atom": 0}]}, "structure": {"cell": {"a": 17.807, "b": 6.888, "c": 13.259, "beta": 106.55}, "sites": [["Cs", "4a", 0, 0.0683, 0], ["Cs", "4a", 0.0657, 0.4085, 0.3301], ["Cs", "4a", 0.2017, 0.1557, 0.7302], ["Cs", "4a", 0.3249, 0.2969, 0.1537], ["Mn", "4a", 0.3073, 0.1795, 0.4794], ["Cl", "4a", 0.0189, 0.1148, 0.7496], ["Cl", "4a", 0.1885, 0.0244, 0.4718], ["Cl", "4a", 0.1301, 0.4246, 0.1066], ["Cl", "4a", 0.2887, 0.4847, 0.3964], ["Cl", "4a", 0.3771, 0.2157, 0.657], ["Cl", "4a", 0.3878, -0.0027, 0.4023]], "relaxed_in": "r²SCAN+U+rVV10 (U = 1.7 eV on Mn)", "starting_structure": "a calculated one from the Alexandria database"}, "ground_state": {"method": "r²SCAN+U+rVV10", "program": "dft", "energy_above_hull_meV_per_atom": 66}, "notes_on_the_results": {"notes": ["By their coarse meshes of k-points, the list's energies can be several meV off.", "The lowest orders that were compared lie within 1 meV per magnetic atom of each other, so in this method the crystal would order only below about 10 K, if at all, unless other pairs of spins couple more strongly.", "The crystal's relaxation moved far from the starting structure.", "The magnetic order is undecided, since the lowest states are too close to rank with confidence. One of them has a net moment of 5.0 μB per formula unit, and the values are for another. Spins are parallel out to 6.89 Å, and opposed in all of the Mn–Mn pairs at 7.08 Å and in all at 7.97 Å. The spins form alternating (001) layers, 6.4 Å apart. With its spins parallel, the net moment is 5.00 μB per formula unit, which counts the spin outside the spheres too.", "This is the lowest state found from 14 collinear starts. The list's distances and energies, per Mn, are from rougher runs with fewer k-points, on the structure relaxed from parallel spins. With the full k-points, and relaxed only where that promised a gain, this state lies 0.3 meV per Mn below parallel spins. Relaxing this order promised next to no gain, so its structure is the one to which the parallel start relaxed. The gap depends on the order: in r²SCAN+U+rVV10 and on the same k-points, another state, with a net moment of 5.0 μB per formula unit, has a gap that is 0.15 eV narrower. The list leaves out further states, from −0.1 up."]}}